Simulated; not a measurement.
{"formula": "Ba2GeBi2", "space_group": "P2_1/c", "property": "electric field gradients and quadrupole couplings", "method": {"name": "r²SCAN+rVV10", "program": "dft", "known_error": "In our tests on 74 crystals, 83 quadrupole couplings of various elements lay typically 10% from the measured ones, and within 25% four times in five, though small ones can be far off."}, "notes": ["The gradients are for atoms at rest. Vzz is the tensor's principal value of largest size. A coupling is the size of eQVzz/h, for the isotope's tabulated quadrupole moment Q (Stone, IAEA, INDC(NDS)-0833, 2021, and for Bi arXiv:2503.19488). A site's number counts its element's sites in the structure's order. The gradients are calculated with harder PAW data than usual, which can change the gradients at elements other than Bi by about a tenth.", "Spin–orbit coupling is left out, which can move the gradients at and beside Bi. In our tests it moved some heavy elements' by next to nothing, and Bi's in Bi₂Se₃ by over half.", "The remaining notes are on the crystal's structure and ground state.", "The ground state's two gaps alone don't show whether spin–orbit coupling has inverted the bands.", "Without spin–orbit coupling, the gap in r²SCAN+rVV10 of a compound of Pb, Bi or Po can be far wider than the real one, as it is in PbTe and Bi₂Te₃.", "With spin–orbit coupling a gap in r²SCAN+rVV10 is usually too narrow, unless the bands are inverted, so it needn't be nearer the real one than the gap without."], "caution": "Some of these results are doubtful; see the notes after them.", "structure": {"cell": {"a": 9.378, "b": 10.249, "c": 8.184, "beta": 106.06}, "sites": [["Ba", "4e", 0.0119, 0.1401, 0.255], ["Ba", "4e", 0.4886, 0.1631, 0.1141], ["Ge", "4e", 0.3706, 0.5338, 0.977], ["Bi", "4e", 0.2385, 0.0992, 0.6817], ["Bi", "4e", 0.2427, 0.6056, 0.6527]], "relaxed_in": "r²SCAN+rVV10", "starting_structure": "a guess, made by putting other elements into another crystal's structure, and relaxing or resizing it with learned potentials"}, "values": {"sites": {"Ba1": {"Vzz_1e21_V_per_m2": 2.31, "asymmetry": 1.0, "isotope": "137Ba", "quadrupole_coupling_size_MHz": 13.2, "highest_NQR_line_MHz": 7.59}, "Ba2": {"Vzz_1e21_V_per_m2": -3.17, "asymmetry": 0.83, "isotope": "137Ba", "quadrupole_coupling_size_MHz": 18.1, "highest_NQR_line_MHz": 10.0}, "Ge": {"Vzz_1e21_V_per_m2": 7.43, "asymmetry": 0.85, "isotope": "73Ge", "quadrupole_coupling_size_MHz": 35.2, "highest_NQR_line_MHz": 5.52}, "Bi1": {"Vzz_1e21_V_per_m2": 83.6, "asymmetry": 0.2, "Vzz_axis": "towards a neighbouring Ge", "isotope": "209Bi", "quadrupole_coupling_size_MHz": 853, "highest_NQR_line_MHz": 142}, "Bi2": {"Vzz_1e21_V_per_m2": 77.1, "asymmetry": 0.27, "Vzz_axis": "towards a neighbouring Ge", "isotope": "209Bi", "quadrupole_coupling_size_MHz": 787, "highest_NQR_line_MHz": 130}}}, "ground_state": {"method": "r²SCAN+rVV10", "program": "dft", "energy_above_hull_meV_per_atom": 31, "magnetic_order": "none"}, "notes_on_the_results": {"notes": ["By Löwdin's projections, Bi1's p orbital along the axis of Vzz holds 0.94 electrons, and the two across it 1.36 each on average; Bi2's p orbital along the axis of Vzz holds 0.94 electrons, and the two across it 1.35 each on average. These counts move charge from anions to cations, so they compare only between sites with like neighbours, and to about 0.03 electron. In our tests such counts followed large changes of a gradient, but not always those of about 10%.", "Where the asymmetry is near 1, Vzz's sign and axis say little."]}, "run_times": {"this_property": ["r²SCAN+rVV10 single point with electric field gradients (20 atoms, 60 k-points, 800 eV cutoff): 83 s on 16 vCPUs (AMD EPYC).", "r²SCAN+rVV10 single point (20 atoms, 60 k-points): 36 s on 16 vCPUs (AMD EPYC).", "Together these used 32 vCPU-minutes."]}}